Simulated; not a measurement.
{"formula": "ScTiZnAl", "space_group": "I-4m2", "property": "plasma frequency and Fermi velocity", "method": {"name": "r²SCAN", "program": "The DFT code and BoltzTraP2 26.3.1", "known_error": "In our tests on 28 metals, its plasma frequencies missed the measured ones by 13% in the median and were mostly too high, most of all in the magnets Fe and FeSn, at 1.7 and 2.6 times the measured."}, "notes": ["BoltzTraP2 interpolated the bands from 1237 irreducible k-points. The sums over the Fermi surface are at 300 K, without spin–orbit coupling. The plasma frequency is Drude's, unscreened. All electrons are taken to have one mean free path λ, which isn't calculated. Correlations that make electrons heavier are left out.", "These are the figures of the magnetic order that is given, and can change much with that order.", "The remaining notes are on the crystal's structure and ground state.", "r²SCAN can give a metal moments that are too large, or that the real one lacks, and can choose the wrong order."], "values": {"plasma_frequency_eV": 2.08, "rms_fermi_velocity_1e5_m_per_s": 2.78, "resistivity_times_mean_free_path_1e-16_ohm_m2": 35.5, "lowest_plasma_frequency_eV": 1.92, "highest_plasma_frequency_eV": 2.15, "resistivity_times_mean_free_path_along_best_axis_1e-16_ohm_m2": 31.3, "resistivity_times_mean_free_path_along_worst_axis_1e-16_ohm_m2": 48.4}, "structure": {"cell": {"a": 4.178, "c": 7.935}, "sites": [["Sc", "2a", 0, 0, 0], ["Ti", "2b", 0, 0, 0.5], ["Zn", "2c", 0, 0.5, 0.25], ["Al", "2d", 0, 0.5, 0.75]], "relaxed_in": "r²SCAN", "starting_structure": "a calculated one from the Open Quantum Materials Database"}, "ground_state": {"method": "r²SCAN", "program": "dft", "energy_above_hull_meV_per_atom": 66, "magnetic_order": "antiferromagnetic"}, "notes_on_the_results": {"notes": ["The plasma frequency is 2.15 eV in the ab plane and 1.92 along c, with a root mean square of 2.08. On their own k-mesh, these sums have 0.37 states per eV and atom at the Fermi level.", "The resistivity times λ is 31.3 × 10⁻¹⁶ Ω m² in the ab plane and 48.4 along c, with a harmonic mean of 35.5.", "The remaining notes are on the crystal's structure and ground state.", "The crystal's relaxation began in space group F-43m with 4 atoms in the primitive cell, and didn't keep that symmetry."]}, "run_times": {"this_property": ["r²SCAN single point with band energies, 10 runs (16 atoms, 864 k-points, spin-polarised): from 38 s (bands at 89 k-points) to 4.2 min (bands at 619 k-points) on 16 vCPUs, summing to 24 min.", "BoltzTraP2, band interpolation and Boltzmann transport, 5 runs (16 atoms, 24 bands): from 4 s (34 irreducible k-points) to 19 s (1,237 irreducible k-points) on 4 vCPUs (AMD EPYC), summing to 40 s.", "Together these used 6.6 vCPU-hours."]}}